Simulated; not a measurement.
{"formula": "C26H40O2", "space_group": "P-1", "property": "refractive index and optical absorption", "method": {"name": "r²SCAN+rVV10 by independent particles, moved to HSE06's gap, without excitons, local fields, phonons or spin–orbit coupling", "program": "dft", "known_error": "In our tests on three crystals of molecules or rare-gas atoms the refractive index was 6 to 9% too high, partly because their relaxed cells are denser than the measured ones."}, "notes": ["Local fields, which are strong in a molecule or a molecular ion, would lower the index most along its bonds, and can halve the birefringence, though they hardly changed a carbonate's.", "The onsets rest on HSE06's gap, which is too narrow in such crystals, and leave out excitons, which lower a real edge and so take back much of that error, or reverse it. In our two tests, that gap lay 0.3 and 0.4 eV above the measured edge of absorption.", "Coordinates of k are in the reciprocal axes of the conventional cell.", "The remaining notes are on the crystal's structure and ground state.", "In a crystal of molecules, the gap in r²SCAN+rVV10 was typically 35 to 45% narrower than by G₀W₀ in our tests."], "caution": "Some of these results are doubtful; see the notes after them.", "structure": {"cell": {"a": 7.19, "b": 8.976, "c": 9.117, "alpha": 63.9, "beta": 90.42, "gamma": 89.3}, "sites": [["C", "2i", 0.0085, 0.2495, 0.4433], ["C", "2i", 0.0392, 0.7989, 0.0149], ["C", "2i", 0.0982, 0.2737, 0.8459], ["C", "2i", 0.1458, 0.3196, 0.3062], ["C", "2i", 0.257, 0.3627, 0.8836], ["C", "2i", 0.2815, 0.8879, 0.5005], ["C", "2i", 0.2904, 0.8869, 0.3497], ["C", "2i", 0.3053, 0.4037, 0.3496], ["C", "2i", 0.3942, 0.4391, 0.7449], ["C", "2i", 0.4189, 0.9649, 0.7075], ["C", "2i", 0.4247, 0.963, 0.5535], ["C", "2i", 0.4469, 0.4751, 0.2139], ["C", "2i", 0.441, 0.9611, 0.2468], ["H", "2i", 0.029, 0.1095, 0.0965], ["H", "2i", 0.0256, 0.361, 0.7341], ["H", "2i", 0.0463, 0.6523, 0.5273], ["H", "2i", 0.074, 0.1532, 0.5541], ["H", "2i", 0.0735, 0.4088, 0.1956], ["H", "2i", 0.098, 0.7022, 0.9859], ["H", "2i", 0.1546, 0.8598, 0.0442], ["H", "2i", 0.1559, 0.1752, 0.8183], ["H", "2i", 0.2001, 0.2201, 0.2792], ["H", "2i", 0.1823, 0.8303, 0.3092], ["H", "2i", 0.1999, 0.4602, 0.913], ["H", "2i", 0.2503, 0.5035, 0.3765], ["H", "2i", 0.304, 0.9074, 0.7876], ["H", "2i", 0.331, 0.2754, 0.9944], ["H", "2i", 0.3216, 0.5287, 0.6345], ["H", "2i", 0.3748, 0.3147, 0.4621], ["H", "2i", 0.377, 0.5635, 0.1011], ["H", "2i", 0.4505, 0.3426, 0.7139], ["H", "2i", 0.4449, 0.9588, 0.1288], ["H", "2i", 0.5029, 0.3754, 0.1874], ["O", "2i", 0.142, 0.8212, 0.6073]], "relaxed_in": "r²SCAN+rVV10", "starting_structure": "a measured one from the Crystallography Open Database"}, "values": {"refractive_index_at_long_wavelengths": 1.71, "electronic_permittivity": 2.93, "refractive_index_at_589_nm": 1.76, "refractive_index_at_589_nm_by_polarisation": {"at 41° from b": 1.59, "at 45° from a": 1.81, "at 37° from c": 1.86}, "birefringence_at_long_wavelengths": 0.223, "birefringence_at_589_nm": 0.269, "abbe_number": 20, "onset_of_direct_absorption_at_1_per_μm_eV": 3.81, "onset_above_band_gap_eV": 0.0, "onset_of_direct_absorption_at_10_per_μm_eV": 3.85, "direct_absorption_at_589_nm_per_μm": 0, "efficiency_of_an_ideal_solar_cell_0.5_μm_thick_by_direct_absorption_percent": 0.2}, "ground_state": {"method": "r²SCAN+rVV10", "program": "dft", "energy_above_hull_meV_per_atom": 90, "magnetic_order": "none"}, "notes_on_the_results": {"notes": ["Every transition is moved up by 0.69 eV, which makes the least direct gap 3.81 eV, as in HSE06. That is also its band gap.", "The transition across r²SCAN+rVV10's least direct gap, at the zone-boundary point k = (0.5, 0.5, 0.5), is allowed: its Kane energy 2|p|²/m is 1.03 eV, as a mean over polarisations.", "Some polarisation reaches 1 per μm at 3.81 eV, but from 4.67 to 4.96 eV none does, and only at 5.82 eV do they all. The first polarisation lies at 26° from a and the last at 54° from b, 83° apart. In between, the strongest absorption falls back to 0.00 per μm, at 4.74 eV.", "Up to 11 eV, the mean ε₂, smoothed by 0.1 eV, has 5 peaks, of which the lowest in energy and the most prominent are 1.8 at 4.0 eV, 3.0 at 4.4 eV, 3.1 at 5.4 eV and 1.6 at 6.8 eV.", "A weaker band lies below the main absorption, and the onset at 1 per μm may be either's.", "The remaining notes are on the crystal's structure and ground state.", "Its volume ends 5% smaller than in the measured structure from which it began. The calculation leaves out thermal and zero-point expansion."]}, "run_times": {"this_property": ["HSE06 single point with band energies (68 atoms, 12 k-points, bands at 6 k-points): 14 s on 16 vCPUs (AMD EPYC).", "r²SCAN+rVV10 single point with independent-particle optics (68 atoms, 36 k-points, 221 bands, k·p interpolation between the k-points): 55 s on 16 vCPUs (AMD EPYC).", "r²SCAN+rVV10 single point with independent-particle optics (68 atoms, 36 k-points, 1 k-point for the optics, 90 empty bands): 21 s on 16 vCPUs (AMD EPYC).", "Together these used 24 vCPU-minutes."]}}